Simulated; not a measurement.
{"property": "capture of carriers at a defect's level", "host": "diamond", "formula": "C", "space_group": "Fd-3m", "defect": "Mg on a site of C next to Sn on a site of C", "symbol": "Mg_C–Sn_C", "level": "(+1/0)", "series": ["Capture at the levels of Mg_C–Sn_C in diamond", "Capture at the (+1/0) level of Mg_C in diamond, alone and with a neighbouring defect", "Capture at the (+1/0) level of Sn_C in diamond, alone and with a neighbouring defect"], "method": "Every value is calculated by DFT, and not measured, in our plane-wave PAW DFT code. Each is under its method's name: the screened hybrid HSE06; DD-r²SCAN, which is r²SCAN with a share of 1/ε∞ = 0.173 of unscreened exact exchange; the middle-range hybrid HISS; or plain r²SCAN, whose gap is too narrow. The cell has 216 sites, on r²SCAN's lattice, with a shifted 2×2×2 k-mesh and smooth cutoffs centred on 390 eV (HSE06, DD-r²SCAN, HISS and r²SCAN). Each charge's start came from a search of many sites, shapes and spins in r²SCAN and HSE06, on an earlier build. HSE06 relaxed those starts. To find two states that a downhill path joins, one charge's structure is then given the other charge and relaxed. Each method relaxed both states at those spins, and followed each along the line through the minima, with closed shells kept unpolarised. Lower electronic states were searched for at both minima's structures, and not at the other points. The points take a looser SCF tolerance than the default, which moved a test's energy by under 0.2 meV. Where the carrier leaves its orbital on the defect, the difference of the two curves is extended as a straight line. Levels have Kumagai and Oba's correction (Phys. Rev. B 89, 195205), and count from that method's own band edges. Cross-sections follow Alkauskas, Yan and Van de Walle (Phys. Rev. B 90, 075202), on each method's anharmonic curves. All take HSE06's electron–phonon coupling with the bands within 26 meV of the edge, uncorrected for the cell's charge, and a point charge's Sommerfeld factor at HSE06's harmonic mean mass. That analysis is by our own code. There is no spin–orbit coupling, dispersion term, vibrational entropy or narrowing of the gap by vibrations.", "lab_check": {"result": "This kind missed most of the marks that were set before it was compared with measurements. Only its levels passed. The figures are HSE06's, mostly for Si, Ge and GaN, and no gate oxide or silicon nitride was checked.", "levels": "Passed in HSE06 and DD-r²SCAN, and missed in the other two. 55 of 57 were found, and missed by 0.13 eV on average (10% of the gap), and by up to 0.67. DD-r²SCAN's missed by 0.13, HISS's by 0.18 and r²SCAN's by 0.28. Differences within a host missed by 0.14 eV, which is 90% of their mean size, though those over 0.2 eV had the right sign in 93% of pairs. The only three in oxides (Ga₂O₃ and ZnO) were all about 0.4 eV too shallow (34 to 71% of their depth). HSE06's gaps of GaN and AlN are 8% too narrow, and the other hybrids' 5 to 16% too wide. Oxides' gaps may be further off.", "relaxation_energies": "Missed. 20 were too large by 0.17 eV on average (53% of the measured mean), as an offset and not a factor, and the other hybrids' were larger still. In GaN about 0.07 eV of that comes from how the measured ones are defined. Changes within a host were good to 28%, and those over 0.1 eV had the right sign in 96% of pairs. Ten phonon energies were 37% too low, largely as they leave out the ions beyond the cell.", "light": "Missed. All 16 energies were too low, by 0.45 eV on average (17%; DD-r²SCAN's missed by 12% and HISS's by 11%) and by up to 1.3 in ZnO, though changes over 0.2 eV within a host all had the right sign. Ten widths in GaN were within 11% on average, but their order was unreliable.", "cross_sections": "Missed badly. 30 of 44 got a value. The 16 that release under three times their relaxation energy were off by a median factor of 10, and by up to 10⁵. The other 14 were off by a median factor of about 6,000, and by up to 10¹⁰ or more, nearly all too low, as were all 7 at attractive centres.", "barriers": "Missed. The cross-sections' own had a value for only 11, which missed by 0.02 eV on average, or as much as their size. Of the 16 classical barriers on the curves, 8 were under 0.1 eV, and the rest were 0.12 to 2.3 eV. So a high barrier or a small cross-section here doesn't show that the real capture is slow."}, "known_error": "A random sample, of 69 levels of 25 defects, was repeated in HSE06 in a cell about twice as large, at one k-point. In gaps over 2 eV the levels moved by 0.3% of the gap on average, the relaxation energies by 1.5% of their mean and the barriers by 5% of theirs. In narrower gaps those were 1.3%, 7% and 27%, the last mostly in a few cases. Cross-sections typically moved under twofold, but at worst by over 10⁵ (in Ge). By the later, fuller set of those repeats, about one in nine distances between the minima, and one in seven Huang–Rhys factors, moved by 10% or more. Searching 26 crossings in all coordinates changed their barriers by about 20% of their mean, and lowered 5 by over 0.1 eV. In a small cell, VASP's HSE06 repeated 172 sums of the two relaxation energies to 0.3% of their mean in the wider gaps, and to 0.5% in the narrower. In one more it ended in another electronic state, and was 55% higher. A barrier that rests on an extended curve is rough. Searching 61 defects again, with three times the random moves, found a lower state at 7 of their 183 stable charges (4%).", "definitions": "Q is the mass-weighted distance along the straight line from the higher charge's minimum (x = 0) to the lower's (x = 1). A charge's relaxation energy is its energy at the other's structure above its own minimum. Its phonon energy is from the cell's curvature along Q about that minimum, and its Huang–Rhys factor counts the phonons in its relaxation. A barrier on the curves is the least classical energy at which the two states meet, with the carrier at its band's edge. Tunnelling or a crossing off the line can make a real activation energy far lower, and a repulsive centre's field adds to it. Marcus's is (released − λ)²/4λ, for the mean relaxation energy λ, where the two are within twofold. A capture is inverted if it releases more than the final charge's relaxation energy. Light's energies are vertical ones, between the level and that band's edge. They're given where they lie in the gap and both charges keep the carrier on the defect, and don't show that it glows. A width is at half height, for a Gaussian. It takes one vibration along the line for all those in the cell, and so is narrower than they would give wherever soft and stiff ones both take part. A cross-section is for direct capture by many phonons alone, into one final structure, and is the coefficient over √(3kT/m), with the density-of-states mass. It leaves out capture through excited or hydrogen-like states, other vibrations, Auger capture and light, so a real one can be far larger. The carrier is taken to be in its band, though many oxides trap holes by themselves. A host's atom between the sites, with an empty site beside it, has sometimes just swung aside by about 1 Å, with its bonds whole. A small v is a vacancy.", "notes_with_values_in_HSE06_unless_they_name_another_method": ["Some of these results are doubtful; see the notes after them."], "band_gap_eV": {"HSE06": 5.29, "DD-r²SCAN": 5.59, "HISS": 6.02, "r²SCAN": 4.36}, "level_above_valence_band_eV": {"HSE06": 0.77, "DD-r²SCAN": 0.89, "HISS": 0.9, "r²SCAN": 0.52}, "distance_between_the_minima_u½Å": {"HSE06": 0.44, "DD-r²SCAN": 0.46, "HISS": 0.56, "r²SCAN": 0.32}, "longest_move_of_an_atom_Å": {"HSE06": 0.03, "DD-r²SCAN": 0.03, "HISS": 0.04, "r²SCAN": 0.02}, "states": [{"charge": 1, "net_spin_μB": 1, "structure_in_HSE06": "One Mg lies between the sites, with 9 C at 1.83 to 2.06 Å and 1 Sn at 2.25 Å. One Sn lies 0.48 Å from a 4-fold site of C, with 6 C at 1.98 to 2.31 Å and 1 Mg at 2.25 Å. A 4-fold site of C is empty, 1.19 Å from the Mg and 1.06 Å from the Sn. Those two atoms are 2.25 Å apart.", "relaxation_is_a_rough_one_from_an_extended_curve_in": "r²SCAN", "relaxation_energy_eV": {"HSE06": 0.08, "DD-r²SCAN": 0.08, "HISS": 0.09, "r²SCAN": 0.04}, "phonon_energy_meV": {"HSE06": 56, "DD-r²SCAN": 56, "HISS": 49, "r²SCAN": 57}, "Huang_Rhys_factor": {"HSE06": 1.4, "DD-r²SCAN": 1.4, "HISS": 1.9, "r²SCAN": 0.69}}, {"charge": 0, "net_spin_μB": 0, "structure_in_HSE06": "One Mg lies between the sites, with 9 C at 1.84 to 2.07 Å and 1 Sn at 2.26 Å. One Sn lies 0.45 Å from a 4-fold site of C, with 6 C at 1.97 to 2.33 Å and 1 Mg at 2.26 Å. A 4-fold site of C is empty, 1.17 Å from the Mg and 1.09 Å from the Sn. Those two atoms are 2.26 Å apart.", "relaxation_energy_eV": {"HSE06": 0.08, "DD-r²SCAN": 0.09, "HISS": 0.12, "r²SCAN": 0.04}, "phonon_energy_meV": {"HSE06": 60, "DD-r²SCAN": 61, "HISS": 56, "r²SCAN": 60}, "Huang_Rhys_factor": {"HSE06": 1.4, "DD-r²SCAN": 1.5, "HISS": 2.1, "r²SCAN": 0.71}}], "electron_capture": {"reaction": "Mg_C–Sn_C(+1) + e⁻ → Mg_C–Sn_C(0)", "centre": "attractive", "energy_released_eV": {"HSE06": 4.52, "DD-r²SCAN": 4.69, "HISS": 5.12, "r²SCAN": 3.84}, "barrier_on_the_curves_eV": {"HSE06": "over 2.5", "DD-r²SCAN": "over 2.5", "HISS": "over 2.5", "r²SCAN": "over 2.5"}, "Marcus's_barrier_eV": {"HSE06": "over 2.5", "DD-r²SCAN": "over 2.5", "HISS": "over 2.5", "r²SCAN": "over 2.5"}, "emitted_light_eV": {"HSE06": 4.44, "DD-r²SCAN": 4.6, "HISS": 5.0, "r²SCAN": 3.8}, "its_width_at_0_K_eV": {"HSE06": 0.17, "DD-r²SCAN": 0.18, "HISS": 0.2, "r²SCAN": 0.12}, "absorbed_light_that_frees_the_carrier_eV": {"HSE06": 4.6, "DD-r²SCAN": 4.77, "HISS": 5.21}, "doubts_on_the_cross_section": "In HSE06 the capture releases over three times its relaxation energy, where one vibration gives far too little, and other routes usually take over. The coupling is that of one of several orbitals of nearly the same energy, so the carrier's own may differ. An attractive centre often captures much faster through its hydrogen-like states.", "direct_multiphonon_cross_section_at_300_K_cm²": {"HSE06": "under 1e-24", "DD-r²SCAN": "under 1e-24", "HISS": "under 1e-24", "r²SCAN": "under 1e-24"}, "in_HSE06": {"coupling_eV_per_u½Å": 0.017, "coupling_taken_at": "Mg_C–Sn_C(0)", "Sommerfeld_factor_at_300_K": 17.0}}, "hole_capture": {"reaction": "Mg_C–Sn_C(0) + h⁺ → Mg_C–Sn_C(+1)", "centre": "neutral", "energy_released_eV": {"HSE06": 0.77, "DD-r²SCAN": 0.89, "HISS": 0.9, "r²SCAN": 0.52}, "barrier_rests_on_an_extended_curve_in": "HSE06, DD-r²SCAN, HISS and r²SCAN", "Marcus's_barrier_eV": {"HSE06": 1.49, "DD-r²SCAN": 1.89, "HISS": 1.51, "r²SCAN": 1.37}, "emitted_light_eV": {"HSE06": 0.7, "DD-r²SCAN": 0.81, "HISS": 0.81}, "its_width_at_0_K_eV": {"HSE06": 0.15, "DD-r²SCAN": 0.15, "HISS": 0.15}, "absorbed_light_that_frees_the_carrier_eV": {"HSE06": 0.86, "DD-r²SCAN": 0.99, "HISS": 1.02, "r²SCAN": 0.56}, "doubts_on_the_cross_section": "In HSE06 the capture releases over three times its relaxation energy, where one vibration gives far too little, and other routes usually take over.", "direct_multiphonon_cross_section_at_300_K_cm²": {"HSE06": 6.8e-22, "DD-r²SCAN": 1.5e-23, "HISS": 5.7e-24, "r²SCAN": 5.4e-20}, "its_range_among_the_hybrids_in_decades": 2.1, "in_HSE06": {"coupling_eV_per_u½Å": 0.053, "coupling_taken_at": "Mg_C–Sn_C(+1)", "Sommerfeld_factor_at_300_K": 1.0, "coefficient_at_300_K_cm³_per_s": 1e-14, "cross_section_cm²": {"150 K": 4e-22, "450 K": 1.9e-21}, "its_activation_energy_near_300_K_eV": 0.05}}, "agreement_between_methods": {"the_level_lies": {"in the gap's lower half": "HSE06, DD-r²SCAN, HISS and r²SCAN"}, "the_lower_barrier_on_the_curves_is": {"the hole's": "HSE06 and r²SCAN", "neither, within 0.05 eV or both too high": "DD-r²SCAN and HISS"}, "the_electron's_capture_is": {"inverted": "HSE06, DD-r²SCAN, HISS and r²SCAN"}, "the_hole's_capture_is": {"inverted": "HSE06, DD-r²SCAN, HISS and r²SCAN"}, "range_of_λ_among_the_hybrids_as_percent_of_its_mean": 27}, "atoms_in_HSE06": {"orbital_that_takes_the_carrier": "By Löwdin's projections at x = 0.5 and one k-point, which can make like atoms differ, it has 22% on C9 (mostly p), 19% on C3 (mostly p), 6% on C8 (mostly p) and 5% on C7 (mostly p), and 10% on the half of the atoms that is furthest from the defect.", "bonds_and_near_distances_that_change_most_Å_from_+1_to_0": ["C9–Sn1 2.011 → 1.973", "C3–Mg1 1.875 → 1.850", "C3–Sn1 2.301 → 2.326", "C2–Sn1 2.306 → 2.325", "C1–Sn1 2.306 → 2.326", "C10–Mg1 2.052 → 2.071"], "columns": "atom | place at x = 0, in Å from the defect's middle | move to x = 1, in Å | moments at x = 0 and 1, in μB", "nearest_atoms": ["Mg1 | 0.67 -0.66 0.66 | -0.02 0.01 -0.01 | 0.02 0.00", "Sn1 | -0.65 0.63 -0.63 | -0.01 0.02 -0.02 | 0.06 0.00", "C1 | 0.94 -0.96 -1.15 | 0.01 0.00 0.00 | 0.03 0.00", "C2 | 0.94 1.15 0.96 | 0.01 0.00 -0.01 | 0.03 0.00", "C3 | -1.16 -0.95 0.95 | 0.01 0.00 0.00 | 0.15 0.00", "C4 | 1.83 0.12 1.83 | 0.00 0.00 -0.01 | 0.00 0.00", "C5 | 1.83 -1.83 -0.13 | 0.00 0.01 0.00 | 0.00 0.00", "C6 | -0.12 -1.83 1.83 | -0.01 0.00 0.00 | 0.01 0.00", "C7 | -1.92 1.94 0.15 | -0.01 -0.01 0.01 | 0.04 0.00", "C8 | -1.92 -0.15 -1.94 | -0.01 -0.01 0.01 | 0.04 0.00", "C9 | 0.15 1.94 -1.94 | 0.01 -0.01 0.01 | 0.20 0.00", "C10 | 2.70 -0.85 0.85 | -0.01 0.00 0.00 | 0.00 0.00", "C11 | 0.92 2.76 -0.93 | 0.01 0.01 -0.01 | 0.02 0.00"]}, "curves_in_HSE06": {"columns": "x | Q in u½Å | the cell's energy in eV above its own minimum, of Mg_C–Sn_C(+1) | of Mg_C–Sn_C(0). Brackets mark a point that the curve leaves out, as one charge's electrons are changing their state there or before it, and a dash one that wasn't obtained.", "points": ["-6.05 | -2.69 | 2.595 | 3.907", "-4.40 | -1.96 | 1.395 | 2.347", "-2.85 | -1.27 | 0.594 | 1.218", "-1.36 | -0.60 | 0.137 | 0.465", "0.00 | 0.00 | 0.000 | 0.085", "0.25 | 0.11 | 0.005 | 0.048", "0.50 | 0.22 | 0.019 | 0.021", "0.75 | 0.33 | 0.043 | 0.005", "1.00 | 0.44 | 0.076 | 0.000", "2.28 | 1.01 | (0.244) | 0.143", "3.61 | 1.60 | – | 0.606", "4.95 | 2.20 | – | 1.406", "6.33 | 2.81 | – | 2.606"]}, "host_crystal": {"primitive_cell_Å": ["0.0000 1.7799 -1.7799", "-1.7799 -1.7799 0.0000", "0.0000 1.7799 1.7799"], "supercell_matrix": [[-3, 0, 3], [-3, 0, -3], [-3, -6, -3]], "nearest_image_Å": 10.7, "means_over_directions_in_r²SCAN": {"optical_permittivity": 5.78, "static_permittivity": 5.78}, "masses_of_one_band_and_valley_in_HSE06": {"electron": {"density_of_states": 0.48, "harmonic_mean": 0.37}, "hole": {"density_of_states": 0.61, "harmonic_mean": 0.33}}}, "notes_on_the_results": {"notes_with_values_in_HSE06_unless_they_name_another_method": ["In Mg_C–Sn_C(+1), Mg has left its site.", "In Mg_C–Sn_C(0), Mg has left its site."]}, "run_times": ["HSE06 relaxation and search for lower electronic states in our DFT code, 3 runs (216 atoms): 21 to 71 s each on one H100.", "HSE06 in our DFT code: both charges' relaxations, the points of both curves, and the searches for lower electronic states (216 atoms): 219 s on one H100.", "HSE06 relaxation of the perfect supercell, and band edges in the primitive cell, in our DFT code (216 atoms): 9 s on one H200.", "HSE06 electron–phonon couplings with the band edges in our DFT code (216 atoms): 139 s on one H100.", "DD-r²SCAN in our DFT code: both charges' relaxations, the points of both curves, and the searches for lower electronic states (216 atoms): 227 s on one H100.", "DD-r²SCAN relaxation of the perfect supercell, and band edges in the primitive cell, in our DFT code (216 atoms): 15 s on one H200.", "HISS in our DFT code: both charges' relaxations, the points of both curves, and the searches for lower electronic states (216 atoms): 271 s on one H100.", "HISS relaxation of the perfect supercell, and band edges in the primitive cell, in our DFT code (216 atoms): 27 s on one H200.", "r²SCAN in our DFT code: both charges' relaxations, the points of both curves, and the searches for lower electronic states (216 atoms): 1,230 s on 32 vCPUs (Intel Xeon Platinum 8488C).", "r²SCAN relaxation of the perfect supercell, and band edges in the primitive cell, in our DFT code (216 atoms): 27 s on 32 vCPUs (Intel Xeon)."]}